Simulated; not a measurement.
{"material": "amorphous Sb₄₀Ge₂₉Te₃₁", "family": "selector and phase-change alloys", "design": {"base": "Ge", "second": "Sb", "second_percent": 40, "third": "Te", "third_percent": 31, "fourth": null, "fourth_percent": 0}, "nominal_atomic_percent": {"Ge": 29.0, "Sb": 40.0, "Te": 31.0}, "method": "One cell of this glass, which learned potentials quenched from the melt and DFT then relaxed. One cell's values scatter about the glass's. The melts were cooled under a load, which was chosen to bring six trial glasses near their measured densities. So fast a quench leaves more disorder than a real glass has, and the composition may really crystallise or unmix. The cells were relaxed in r²SCAN+rVV10 at one k-point, without spin, first by VASP and then more tightly by our DFT code, which moved this cell's atoms by up to 0.03 Å. The density, the neighbours, the spectrum and HSE06's levels are our DFT code's, of the cells as it left them. The moduli, the formation energy and any dielectric constant are VASP's, of the cells as VASP had left them. A cell counts as relaxed if no force is over 0.15 eV/Å. A learned potential proposes how the ions follow a strain or a field, and directions in which it slides are pinned. That can leave one cell's modulus a fifth too high. The moduli are Voigt's averages, an upper bound. Neighbours are counted within 0.4 Å of the sum of their covalent radii but not across four-membered rings, and their means are over the atoms. The mean bond length averages each kind of bond's median. The formation energy is from the elements' crystals and molecules, whose runs had their own cutoff and k-meshes, with no correction. The electrons' responses are plain r²SCAN's. The spectrum is our DFT code's, of independent electrons on a 2×2×2 mesh, with the empty bands raised by HSE06's shift. Tauc's line is fitted where α is 100,000 to 400,000 per cm. The index is at 1550 nm, from that spectrum alone. The index leaves out the defects' absorption, below the Tauc gap or under 0.25 eV in r²SCAN. A nearly gapless cell's index can be a fifth from the others'. In plain r²SCAN this cell's gap is 0.28 eV at Γ, but 0.04 eV on the spectrum's mesh, so a gap at Γ overstates its band gap.", "check_against_measurements": {"summary": "Against measurements on chalcogenide films and glasses, this method's mean error, and its root-mean-square error in a change, were: density 3% low and 4% (32 cases, and 1 with no value); Young's modulus 14% low and 20% (32 cases); index 7% high and 11% (18 cases); dielectric constant κ 4% high and 24% (8 cases, and 2 with no value); Tauc gap 22% low and 29% (27 cases). Over amorphous materials of all sorts, they were 1% high and 2% for 50 bond lengths, and 1% high and 13% for 53 coordination numbers. Between like materials the Tauc gap did no better than predicting no change. There were too few cases to judge dielectric constant κ. No formation energy or thermal conductivity was compared. The check didn't have our DFT code's relaxation, spectra and levels, so the errors with those are untested.", "properties": {"density": {"bar": "met", "least_change_taken_as_resolved": "10%"}, "Young's modulus": {"bar": "missed, with an error in a change of 20%, against a bar of 13% and 44% for predicting no change", "least_change_taken_as_resolved": "22%"}, "refractive index": {"bar": "missed, with an error in a change of 11%, against a bar of 3.5% and 22% for predicting no change", "least_change_taken_as_resolved": "13%"}, "mean bond length": {"bar": "missed, with an error in a change of 2.7% among films, against a bar of 2% and 22% for predicting no change", "least_change_taken_as_resolved": "4%"}, "mean coordination number": {"bar": "missed, with an error in a change of 13% (15% among films), against a bar of 10% and 69% for predicting no change", "least_change_taken_as_resolved": "17%"}}, "failed": {"Tauc gap, between like materials": "an error in a change of 29%, against a bar of 9% and 24% for predicting no change"}}, "atoms_in_the_cell": {"Ge": 29, "Sb": 40, "Te": 31}, "density_g_per_cm3": 5.888, "youngs_modulus_gpa": null, "mean_coordination": 3.08, "mean_bond_length_angstrom": 2.753, "formation_energy_ev_per_atom": 0.089, "refractive_index": 5.504, "bulk_modulus_gpa": null, "shear_modulus_gpa": null, "hse06_gap_between_levels_at_gamma_ev": 0.386, "failures": ["It gave no response to a field. As VASP had left it, its gap in r²SCAN is under 0.25 eV, which is too narrow for a finite field."], "structure_from_the_learned_potential": {"cubic_cell_side_angstrom": 14.551, "positions_angstrom": {"Ge": [[5.984, 1.979, 3.391], [3.116, 0.423, 5.591], [3.252, 14.215, 7.998], [0.517, 3.087, 4.206], [6.808, 11.122, 2.933], [5.325, 7.213, 12.276], [11.34, 7.997, 8.996], [11.349, 5.175, 2.269], [7.324, 3.596, 11.658], [4.245, 3.69, 3.1], [4.841, 1.413, 13.997], [11.911, 8.158, 4.737], [8.948, 6.928, 11.463], [2.074, 2.753, 2.291], [10.214, 9.779, 5.511], [7.538, 10.52, 11.586], [5.068, 4.787, 11.738], [12.609, 0.56, 6.339], [11.06, 11.883, 4.605], [11.025, 8.292, 11.413], [10.073, 12.736, 10.451], [8.022, 9.558, 4.453], [2.545, 10.591, 4.011], [13.652, 7.59, 8.294], [1.507, 10.081, 14.208], [3.498, 3.315, 13.082], [13.307, 13.943, 11.478], [12.613, 9.003, 2.5], [8.411, 2.472, 3.44]], "Sb": [[1.619, 6.677, 5.8], [8.952, 13.475, 4.999], [13.04, 12.503, 6.307], [5.494, 9.26, 1.562], [2.787, 6.389, 1.391], [0.898, 7.93, 10.212], [10.511, 10.767, 12.332], [11.696, 11.471, 1.984], [13.318, 7.477, 12.566], [14.382, 5.118, 7.551], [14.018, 1.657, 8.302], [10.66, 3.382, 9.763], [6.208, 8.752, 6.237], [3.261, 8.045, 8.404], [11.868, 11.562, 8.89], [1.765, 2.634, 6.536], [1.452, 4.183, 0.087], [13.883, 14.137, 2.544], [5.573, 8.936, 10.241], [12.718, 1.798, 3.953], [6.765, 3.819, 6.99], [9.675, 9.856, 8.109], [9.484, 10.073, 0.648], [7.841, 12.483, 0.842], [10.276, 2.212, 0.054], [2.198, 1.83, 11.188], [13.338, 11.532, 12.918], [9.376, 3.459, 5.735], [3.777, 14.153, 12.307], [2.365, 0.144, 2.127], [4.413, 11.938, 8.742], [9.801, 4.512, 12.257], [1.593, 13.626, 14.101], [1.214, 4.897, 10.141], [7.367, 6.818, 9.284], [6.465, 11.642, 6.726], [0.278, 10.833, 10.496], [0.072, 5.617, 3.552], [12.053, 5.484, 4.904], [5.295, 0.049, 1.701]], "Te": [[7.575, 7.515, 13.613], [3.83, 4.718, 5.502], [5.349, 5.195, 1.299], [7.314, 1.503, 13.231], [5.016, 12.394, 4.389], [0.823, 13.091, 4.685], [12.74, 3.407, 0.924], [0.812, 13.814, 9.018], [8.37, 7.918, 2.522], [4.458, 1.559, 9.338], [2.375, 10.613, 7.347], [0.627, 8.972, 2.342], [8.865, 4.246, 1.528], [14.342, 1.125, 13.246], [13.104, 4.859, 11.606], [4.119, 5.156, 9.31], [11.655, 7.312, 0.679], [5.929, 11.331, 13.565], [10.068, 0.511, 7.044], [5.869, 1.231, 5.889], [2.788, 10.96, 11.74], [7.977, 2.29, 9.449], [4.346, 8.304, 4.088], [7.507, 12.804, 10.151], [9.696, 0.349, 2.475], [3.32, 11.248, 1.358], [10.177, 5.753, 8.18], [2.896, 7.73, 13.43], [14.002, 9.047, 6.123], [10.811, 0.348, 11.688], [7.592, 5.535, 4.771]]}}, "structure_relaxed_by_dft": {"cubic_cell_side_angstrom": 14.554, "positions_angstrom": {"Ge": [[5.925, 2.049, 3.674], [3.204, 0.501, 5.812], [3.133, 14.171, 8.171], [0.444, 3.026, 4.201], [6.929, 11.185, 2.812], [5.27, 7.064, 12.129], [11.606, 7.995, 9.029], [11.116, 5.406, 2.302], [7.264, 3.45, 11.707], [4.234, 3.765, 3.161], [4.826, 1.396, 14.067], [12.066, 8.217, 4.603], [8.964, 6.787, 11.392], [2.078, 2.799, 2.347], [10.367, 9.753, 5.437], [7.481, 10.345, 11.441], [4.996, 4.62, 11.668], [12.549, 0.56, 6.203], [11.047, 11.935, 4.619], [11.018, 8.23, 11.411], [10.064, 12.679, 10.405], [8.197, 9.632, 4.338], [2.937, 10.796, 4.133], [13.919, 7.651, 8.171], [1.397, 10.285, 14.44], [3.464, 3.241, 13.086], [13.162, 13.865, 11.667], [12.611, 9.148, 2.342], [8.359, 2.452, 3.625]], "Sb": [[1.735, 6.674, 5.59], [8.818, 13.403, 5.151], [13.205, 12.555, 6.066], [5.6, 9.249, 1.522], [2.782, 6.453, 1.227], [1.376, 7.786, 9.977], [10.278, 10.674, 12.276], [11.549, 11.62, 1.954], [13.372, 7.738, 12.57], [14.416, 5.155, 7.342], [13.942, 1.727, 8.135], [11.039, 3.458, 10.19], [6.464, 8.957, 6.211], [3.522, 7.653, 8.085], [12.026, 11.823, 8.732], [1.695, 2.667, 6.575], [1.459, 4.163, 0.093], [13.476, 14.154, 2.345], [5.653, 8.643, 10.031], [12.573, 1.897, 3.889], [7.015, 4.194, 7.455], [9.951, 9.851, 8.05], [9.431, 9.993, 0.628], [7.871, 12.444, 0.598], [10.25, 2.131, 0.215], [2.151, 1.618, 11.33], [12.987, 11.422, 13.121], [9.436, 3.516, 5.849], [3.383, 13.98, 12.722], [2.64, 0.209, 2.25], [4.091, 11.809, 8.964], [9.64, 4.461, 12.463], [1.111, 13.671, 0.047], [1.219, 4.876, 9.984], [7.796, 6.972, 8.936], [6.499, 11.839, 6.891], [13.968, 10.341, 10.642], [0.022, 5.568, 3.469], [12.096, 5.586, 4.907], [5.463, 0.177, 1.808]], "Te": [[7.508, 7.494, 13.47], [3.944, 4.876, 5.49], [5.313, 5.243, 1.288], [7.207, 1.205, 13.045], [5.137, 12.482, 4.373], [0.827, 13.357, 4.228], [12.587, 3.573, 0.997], [0.668, 13.961, 9.066], [8.334, 7.817, 2.493], [4.645, 0.847, 10.018], [2.571, 10.319, 7.18], [0.636, 9.168, 2.246], [8.708, 4.104, 1.582], [14.069, 1.164, 13.423], [13.293, 4.916, 11.79], [4.17, 4.63, 9.132], [11.784, 7.36, 0.544], [5.911, 11.316, 13.35], [10.053, 0.43, 7.148], [5.75, 1.424, 6.215], [1.95, 11.534, 11.277], [8.043, 2.374, 9.459], [4.521, 8.487, 4.103], [7.508, 12.628, 9.928], [9.503, 0.299, 2.493], [3.478, 11.331, 1.307], [10.701, 5.591, 8.307], [2.967, 7.833, 13.284], [14.095, 9.161, 6.016], [10.607, 0.214, 11.858], [7.863, 5.702, 4.818]]}}, "structure_as_vasp_had_left_it": {"cubic_cell_side_angstrom": 14.569, "positions_angstrom": {"Ge": [[5.931, 2.053, 3.676], [3.2, 0.505, 5.817], [3.126, 14.193, 8.184], [0.44, 3.034, 4.194], [6.939, 11.194, 2.819], [5.278, 7.074, 12.135], [11.614, 8.001, 9.037], [11.112, 5.421, 2.306], [7.273, 3.449, 11.713], [4.237, 3.772, 3.159], [4.834, 1.406, 14.084], [12.081, 8.222, 4.612], [8.975, 6.785, 11.403], [2.079, 2.806, 2.342], [10.379, 9.761, 5.446], [7.488, 10.348, 11.458], [5.004, 4.627, 11.676], [12.56, 0.569, 6.207], [11.058, 11.951, 4.634], [11.034, 8.228, 11.424], [10.076, 12.684, 10.42], [8.206, 9.636, 4.345], [2.935, 10.805, 4.144], [13.932, 7.664, 8.179], [1.397, 10.312, 14.442], [3.468, 3.254, 13.101], [13.184, 13.862, 11.683], [12.626, 9.161, 2.351], [8.368, 2.456, 3.626]], "Sb": [[1.736, 6.694, 5.585], [8.821, 13.42, 5.156], [13.218, 12.572, 6.09], [5.608, 9.261, 1.514], [2.775, 6.473, 1.23], [1.379, 7.791, 9.989], [10.289, 10.675, 12.296], [11.565, 11.641, 1.964], [13.398, 7.742, 12.584], [14.418, 5.167, 7.334], [13.947, 1.748, 8.146], [11.069, 3.451, 10.209], [6.468, 8.96, 6.223], [3.526, 7.656, 8.082], [12.043, 11.816, 8.75], [1.695, 2.683, 6.576], [1.451, 4.176, 0.088], [13.507, 14.151, 2.342], [5.662, 8.658, 10.033], [12.582, 1.895, 3.875], [7.018, 4.201, 7.465], [9.947, 9.855, 8.063], [9.444, 10.0, 0.634], [7.886, 12.465, 0.605], [10.252, 2.13, 0.205], [2.143, 1.631, 11.345], [13.005, 11.414, 13.147], [9.451, 3.523, 5.853], [3.396, 13.998, 12.726], [2.644, 0.209, 2.26], [4.104, 11.826, 8.97], [9.652, 4.456, 12.481], [1.124, 13.672, 0.047], [1.216, 4.874, 9.986], [7.809, 6.98, 8.939], [6.507, 11.85, 6.908], [14.003, 10.332, 10.666], [0.014, 5.582, 3.457], [12.111, 5.584, 4.925], [5.473, 0.173, 1.81]], "Te": [[7.518, 7.504, 13.483], [3.939, 4.876, 5.495], [5.313, 5.258, 1.286], [7.215, 1.199, 13.053], [5.144, 12.494, 4.381], [0.836, 13.37, 4.252], [12.592, 3.581, 1.0], [0.656, 13.99, 9.093], [8.339, 7.815, 2.496], [4.644, 0.857, 10.033], [2.572, 10.333, 7.186], [0.638, 9.191, 2.243], [8.701, 4.102, 1.57], [14.082, 1.152, 13.444], [13.312, 4.903, 11.8], [4.173, 4.636, 9.135], [11.802, 7.375, 0.545], [5.918, 11.333, 13.368], [10.06, 0.438, 7.153], [5.755, 1.429, 6.221], [1.961, 11.552, 11.292], [8.049, 2.372, 9.462], [4.526, 8.492, 4.102], [7.515, 12.639, 9.942], [9.511, 0.295, 2.493], [3.483, 11.346, 1.309], [10.717, 5.587, 8.32], [2.971, 7.847, 13.288], [14.115, 9.176, 6.021], [10.627, 0.211, 11.868], [7.859, 5.703, 4.816]]}}, "notes_on_the_results": {"why_null": "Values of youngs_modulus_gpa, bulk_modulus_gpa and shear_modulus_gpa that aren't known to be sound are left out."}, "run_times": ["melt and quench on a learned NEP in LAMMPS, and an anneal on PET-MAD-S 1.6, 6 runs (100 atoms): 920 to 1,494 s each on 4 vCPUs (AMD EPYC).", "r²SCAN+rVV10 relaxation in our DFT code, 6 runs (100 atoms): 59 to 252 s each on 8 vCPUs (AMD EPYC).", "r²SCAN optical spectrum and HSE06 levels in our DFT code, 6 runs (100 atoms): 117 to 228 s each on 16 vCPUs (AMD EPYC)."]}